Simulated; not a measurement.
{"formula": "Sr2MgPd3Al4", "space_group": "P-4m2", "property": "relaxed structure and formation energy", "method": {"name": "r²SCAN", "program": "dft", "known_error": "On alloys and other crystals with few anions or none in our tests, it missed measured formation enthalpies by 0.05 eV per atom and volumes by 1.5% on average. Its competing phases and elements may have used any of our builds. Put on one zero, their energies agreed within 0.13 meV per atom in nine of ten, but about one magnetic run in fifty ended in another state."}, "notes": ["A learned potential took the relaxation's first steps, and DFT finished it. No distortion of lower symmetry was looked for, except any that an order of spins or orbitals brings, so the crystal may be unstable against one.", "The hull is built from a list of measured and predicted phases of these elements, in the same method. Most of those were relaxed by a learned potential and then loosely by DFT, which in a few left the potential's cell as it was.", "In our tests the cohesive energies of 22 transition metals missed by 0.4 eV per atom on average, and a compound carries its elements' errors in proportion.", "The states at the Fermi level are averaged over about 0.1 eV.", "A label such as Pd1 counts that element's sites, in the structure's order.", "Our list of phases has no other structure of this formula, so none was compared."], "structure": {"cell": {"a": 4.321, "c": 11.241}, "sites": [["Sr", "2g", 0, 0.5, 0.2595], ["Mg", "1a", 0, 0, 0], ["Pd", "1b", 0.5, 0.5, 0], ["Pd", "2g", 0, 0.5, 0.6222], ["Al", "1c", 0.5, 0.5, 0.5], ["Al", "1d", 0, 0, 0.5], ["Al", "2g", 0, 0.5, 0.8545]], "relaxed_in": "r²SCAN", "before_relaxation": {"source": "a calculated one from the Alexandria database", "space_group": "P-4m2", "cell": {"a": 4.327, "c": 11.353}, "sites": [["Sr", "2g", 0, 0.5, 0.2594], ["Mg", "1a", 0, 0, 0], ["Pd", "1b", 0.5, 0.5, 0], ["Pd", "2g", 0, 0.5, 0.6226], ["Al", "1c", 0.5, 0.5, 0.5], ["Al", "1d", 0, 0, 0.5], ["Al", "2g", 0, 0.5, 0.8533]]}}, "values": {"formation_energy_eV_per_atom": -0.575, "energy_above_hull_meV_per_atom": 108, "cohesive_energy_eV_per_atom": 3.77, "band_gap_eV": 0.0, "states_at_fermi_level_per_eV_per_atom": 0.62, "unenhanced_sommerfeld_coefficient_mJ_per_K2_per_mol_of_atoms": 1.47, "density_g_per_cm3": 4.96, "volume_Å3_per_atom": 20.98, "magnetic_order": "none", "dimensions_of_bonding": 3, "is_polar": false, "nearest_neighbours_Å": {"Pd–Al": 2.56, "Mg–Al": 2.71, "Sr–Al": 3.31}, "neighbours": {"Sr": "8 Al (4 at 3.31 and 4 at 3.46 Å), 6 Pd (4 at 3.33 and 2 at 3.63 Å) and 2 Mg at 3.63 Å", "Mg": "4 Al at 2.71 Å, 4 Pd at 3.06 Å and 4 Sr at 3.63 Å [distorted cuboctahedron]", "Pd1": "4 Al at 2.71 Å, 4 Mg at 3.06 Å and 4 Sr at 3.63 Å [distorted cuboctahedron]", "Pd2": "5 Al (4 at 2.56 and 1 at 2.61 Å) and 4 Sr at 3.33 Å", "Al1 and Al2": "4 Pd at 2.56 Å, 4 Al at 3.06 Å and 4 Sr at 3.46 Å [distorted cuboctahedron]", "Al3": "3 Pd (1 at 2.61 and 2 at 2.71 Å), 2 Mg at 2.71 Å and 4 Sr at 3.31 Å"}, "lowest_mixture_of_other_formulas": [{"formula": "SrPdAl2", "space_group": "Cmcm", "share_of_atoms": 0.533, "formation_energy_eV_per_atom": -0.665, "structure_is_by_analogy": true}, {"formula": "Mg3Pd2Al", "space_group": "Fd-3m", "share_of_atoms": 0.2, "formation_energy_eV_per_atom": -0.647, "structure_is_by_analogy": true}, {"formula": "Sr2Pd4Al5", "space_group": "Pnma", "share_of_atoms": 0.183, "formation_energy_eV_per_atom": -0.77, "structure_is_from": "the Materials Project"}, {"formula": "Sr2Pd2Al", "space_group": "C2/c", "share_of_atoms": 0.083, "formation_energy_eV_per_atom": -0.692, "structure_is_by_analogy": true}], "energy_above_that_mixture_meV_per_atom": 108}, "notes_on_the_results": {"notes": ["The formation energy is relative to fcc Sr (ferromagnetic in r²SCAN, unlike the real metal; the moments lower that metal by about 8 meV per Sr atom), hcp Mg, fcc Pd (ferromagnetic in r²SCAN, unlike the real metal; the moments lower that metal by about 10 meV per Pd atom) and fcc Al.", "The Sr₂Pd₂Al in the mixture lies 5 meV per atom below a measured form, which is in space group Fdd2 (COD 1561386).", "No lower state came from starting with parallel or opposed spins."]}, "run_times": {"relaxation_and_ground_state": ["The learned potential PET-MAD, first guess at the structure, which DFT may not use (10 atoms): 15 s on 4 vCPUs (AMD EPYC).", "r²SCAN single point, 11 runs: from 6 s (10 atoms, 144 k-points, light settings) to 37 s (20 atoms, 72 k-points, spin-polarised, light settings) on 4 vCPUs (AMD EPYC), summing to 3.1 min.", "r²SCAN single point (20 atoms, 72 k-points, spin-polarised, light settings): 16 s on 16 vCPUs (AMD EPYC).", "r²SCAN relaxation, 2 runs (10 atoms): 10 s (196 k-points, 4 steps) and 26 s (384 k-points, 6 steps) on 16 vCPUs (Intel Xeon).", "r²SCAN single point with band energies (10 atoms, 256 k-points, bands at 121 k-points): 10 s on 16 vCPUs (AMD EPYC).", "Together these used 30 vCPU-minutes."]}}